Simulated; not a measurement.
{"material": "amorphous Cu₆₁Ni₁₈Ta₁₃Zr₈", "family": "amorphous metals", "design": {"base": "Cu", "second": "Zr", "second_percent": 8, "third": "Ta", "third_percent": 13, "fourth": "Ni", "fourth_percent": 18}, "nominal_atomic_percent": {"Cu": 61.0, "Ni": 18.0, "Ta": 13.0, "Zr": 8.0}, "method": "The learned potential PET-MAD-S 1.6 cooled 6 melts of about 100 atoms (starting temperature 1900 to 2100 K) at 15 to 17 K/ps, with its pressure corrected to DFT's, to 45% of their starting temperature, and then to 300 K in a few ps. r²SCAN then relaxed each glass's atoms and volume at 0 K. So fast a quench leaves more disorder than a real glass has, and the composition may really crystallise or unmix. VASP then calculated the cells in r²SCAN at one k-point, without spin. A cell counts as relaxed if no force is over 0.15 eV/Å. For the moduli, our DFT code relaxed the atoms of each cell further, to a tolerance of 0.01 eV/Å, in r²SCAN at one k-point, at VASP's volume and with spin treated as in VASP. In the cells that gave moduli, atoms moved by up to 1.54 Å, so some of the moduli are of a slightly different structure from the other values'. Our DFT code then relaxed the atoms again under each of six strains, at ±1%. A cell gives no moduli if an atom then moves by over 0.15 Å. The cells that stay elastic may be stiffer than the others. One k-point is coarse for a metal, so a finer mesh could move the moduli either way. The moduli are Voigt's averages, an upper bound. Neighbours are counted within the mean of their solid-angle shells, and their means are over the atoms. The mean bond length averages each kind of bond's median. In the list of neighbours alone, the pairs of Ta and Zr with any metal are instead counted up to the first minimum in each pair's radial distribution function, pooled over our metallic glasses: 3.60 Å for Cu–Ta, 3.82 Å for Cu–Zr, 3.54 Å for Ni–Ta, 3.74 Å for Ni–Zr, 3.94 Å for Ta–Ta, 4.04 Å for Ta–Zr and 4.18 Å for Zr–Zr. Those minima are broad, and cutoffs that were 0.1 Å shorter would lower the count around Ta by 3% and Zr by 2%. The longest of those pairs needn't touch. The solid-angle shells leave out a large atom's furthest neighbours, so the mean coordination number is under this list's average of 12.8, and the mean bond length is shorter than it would be over this list's pairs. Counts up to those minima weren't in the check against measurements. The formation energy is from the elements' crystals and molecules, whose runs had their own cutoff and k-meshes, with no correction.", "check_against_measurements": {"summary": "Against measurements on amorphous metals, this method's mean error, and its root-mean-square error in a change, were: density 3% high and 9% (31 cases); Young's modulus 9% low and 17% (58 cases, and 2 with no value). Over amorphous materials of all sorts, they were 1% high and 2% for 50 bond lengths, and 1% high and 13% for 53 coordination numbers. No formation energy or thermal conductivity was compared. Magnetisations were compared almost only for alloys rich in Fe, Co and Ni. The spins start parallel, so a dilute alloy can keep a moment here and really be no ferromagnet, as Co₄₅Y₅₅ did, with 0.12 T. Moduli for which DFT relaxed the atoms under strain, as here, weren't compared with measurements. In those that were, a learned potential proposed how the atoms shift, which relaxes them less fully, and so gives stiffer values. So this record's method is probably further below measured moduli, on average, than that comparison shows.", "properties": {"density": {"bar": "missed, with an error in a change of 9%, against a bar of 5.5% and 80% for predicting no change", "least_change_taken_as_resolved": "10%"}, "Young's modulus": {"bar": "unchecked", "least_change_taken_as_resolved": "22%"}}}, "density_g_per_cm3": {"mean": 10.103, "standard_error": 0.015, "cells": 5}, "youngs_modulus_gpa": {"mean": 99.803, "standard_error": 3.201, "cells": 4}, "mean_coordination": {"mean": 12.156, "standard_error": 0.063, "cells": 5}, "mean_bond_length_angstrom": {"mean": 2.641, "standard_error": 0.004, "cells": 5}, "formation_energy_ev_per_atom": {"mean": 0.009, "standard_error": 0.004, "cells": 5}, "reuss_lower_bound_on_youngs_modulus_gpa": 87.28, "neighbours": {"Cu": {"Cu": {"number": 7.574, "median_distance_angstrom": 2.545}, "Ni": {"number": 1.679, "median_distance_angstrom": 2.551}, "Ta": {"number": 1.489, "median_distance_angstrom": 2.769}, "Zr": {"number": 1.374, "median_distance_angstrom": 2.846}}, "Ni": {"Cu": {"number": 5.689, "median_distance_angstrom": 2.551}, "Ni": {"number": 1.756, "median_distance_angstrom": 2.523}, "Ta": {"number": 2.678, "median_distance_angstrom": 2.606}, "Zr": {"number": 1.567, "median_distance_angstrom": 2.735}}, "Ta": {"Cu": {"number": 6.985, "median_distance_angstrom": 2.769}, "Ni": {"number": 3.708, "median_distance_angstrom": 2.606}, "Ta": {"number": 3.354, "median_distance_angstrom": 3.017}, "Zr": {"number": 1.092, "median_distance_angstrom": 3.305}}, "Zr": {"Cu": {"number": 10.475, "median_distance_angstrom": 2.846}, "Ni": {"number": 3.525, "median_distance_angstrom": 2.735}, "Ta": {"number": 1.775, "median_distance_angstrom": 3.305}, "Zr": {"number": 0.75, "median_distance_angstrom": 3.385}}}, "notes_on_the_results": {"remarks": ["Cell 2 gave no elastic constants. An atom moved by over 0.15 Å under a strain of 1%, which doesn't count as elastic.", "Cell 6 gave no relaxation. The relaxation stalled."]}, "run_times": ["tight r²SCAN relaxation in our DFT code, 5 runs (100 atoms): 33 to 176 s each on 16 vCPUs (AMD EPYC, Intel Xeon).", "r²SCAN relaxations in our DFT code at a strain of each sign, 25 runs (100 atoms): 83 to 262 s each on 16 vCPUs (AMD EPYC, Intel Xeon)."]}